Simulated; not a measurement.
{"formula": "ScVTe2O8", "space_group": "P2_1/c", "property": "effective masses", "method": {"name": "r²SCAN+rVV10 without spin–orbit coupling or phonons, as the bare bands' conductivity masses, averaged over each edge's carriers at 300 K", "program": "The DFT code and BoltzTraP2 26.3.1", "known_error": "We have no test on bands as narrow as its holes', whose masses depend strongly on the functional, and whose real carriers often hop as small polarons, while in our tests the electrons' masses of 12 semiconductors were 8% off HSE06's."}, "notes": ["The layers lie in the bc plane.", "A carrier's mass is the harmonic mean over directions.", "The distance to the next band is the least at one k-point, among the states within 0.1 eV of the edge.", "Coordinates of k are in the reciprocal axes of the conventional cell.", "The remaining notes are on the crystal's structure and ground state.", "In our tests on thirteen oxides of pentavalent V, the gap in r²SCAN was from 13% narrower than the measured one to 30% wider, and more often wider."], "values": {"electron_mass_mₑ": 2.7, "electron_masses_by_direction_mₑ": {"at 2° from a": 1.4, "along b": 3.1, "at 2° from the normal to the ab plane": 13}, "electron_mass_within_layers_mₑ": 4.0, "electron_density_of_states_mass_mₑ": 3.0, "effective_density_of_conduction_states_at_300_K_per_cm3": 1.3e+20, "conduction_bottom_at": "near k = (0.5, 0, −0.18)", "distance_to_the_next_conduction_band_eV": 0.0, "hole_mass_mₑ": 7.9, "hole_masses_by_direction_mₑ": {"at 9° from the normal to the bc plane": 5.8, "along b": 8.8, "at 9° from c": 11}, "hole_mass_within_layers_mₑ": 9.5, "hole_density_of_states_mass_mₑ": 7.7, "effective_density_of_valence_states_at_300_K_per_cm3": 5.4e+20, "valence_top_at": "near k = (0.5, 0, −0.18)", "distance_to_the_next_valence_band_eV": 0.0}, "structure": {"cell": {"a": 7.786, "b": 5.072, "c": 17.851, "beta": 112.03}, "sites": [["Sc", "4e", 0.0205, 0.2278, 0.1745], ["V", "4e", 0.2891, 0.2091, 0.4273], ["Te", "4e", 0.2059, 0.6551, 0.0663], ["Te", "4e", 0.3505, 0.7389, 0.2798], ["O", "4e", 0.0309, 0.0986, 0.5708], ["O", "4e", 0.1043, 0.0877, 0.904], ["O", "4e", 0.1152, 0.5641, 0.2521], ["O", "4e", 0.2426, 0.5656, 0.8614], ["O", "4e", 0.2621, 0.0359, 0.2156], ["O", "4e", 0.3424, 0.0926, 0.5295], ["O", "4e", 0.3633, 0.5705, 0.1763], ["O", "4e", 0.46, 0.1262, 0.919]], "relaxed_in": "r²SCAN+rVV10", "starting_structure": "a calculated one from the Materials Project"}, "ground_state": {"method": "r²SCAN+rVV10", "program": "dft", "energy_above_hull_meV_per_atom": 0, "magnetic_order": "none"}, "run_times": {"this_property": ["r²SCAN+rVV10 single point with band energies, 7 runs (48 atoms, 18 k-points): from 13 s (bands at 1 k-point) to 3.5 min (bands at 320 k-points) on 16 vCPUs (AMD EPYC), summing to 12 min.", "BoltzTraP2, band interpolation and Boltzmann transport (48 atoms, 10 bands, 452 irreducible k-points): 11 s on 4 vCPUs (Intel Xeon).", "Together these used 3.1 vCPU-hours."]}}